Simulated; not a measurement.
{"formula": "Ni3Pd4Cu2", "space_group": "C2/m", "property": "orbital make-up of the electronic states", "method": {"name": "r²SCAN, with Löwdin's projections of the states", "program": "our DFT code", "known_error": "In our tests on 61 crystals, our DFT code and VASP agreed within 0.05 eV on a centre and 1 point on a share nine times in ten, but another choice of orbitals often changes a share by 10 to 60% of itself, and typically moves a centre by 0.1 eV, or by 0.3 for an early metal's d and 0.7 for a metal's p."}, "notes": ["Our DFT code projects the states on free atoms' orbitals, made orthogonal by Löwdin's method, and our own script averages over energy, so counts and shares are approximate.", "A shell's centre is the mean energy of the middle 80% of its filled states, over all its element's atoms, and its marks are the means around their 10% and 90% points. Its count includes its share of the bonds, so a formally empty shell has one too.", "Energies are from the Fermi level, and states are counted down to −12 eV. A shell may have gaps between its marks, so its centre is a mean and needn't be a level. Weight in a distant band can pull a mark far out, and the centre too.", "Densities of states are of both spins, and are converged to about 5%, except beside narrow peaks and in dips. Those at the Fermi level are averaged over about 0.1 eV, so beside a steep edge they take in its tail.", "The rest of the states lies in shells that aren't named, such as most elements' outer s, or in no orbital, as between the atoms. Most metals' empty p shells aren't projected on, so their neighbours' counts and shares take in part of that weight.", "The remaining notes are on the crystal's structure and ground state.", "r²SCAN can give a metal moments that are too large, or that the real one lacks, and can choose the wrong order."], "values": {"filled_shells": {"Ni 3d": {"electrons_per_atom": 8.7, "centre_eV": -2.03, "lower_mark_eV": -4.1, "upper_mark_eV": -0.6}, "Pd 4d": {"electrons_per_atom": 9.4, "centre_eV": -3.08, "lower_mark_eV": -5.1, "upper_mark_eV": -1.0}, "Cu 3d": {"electrons_per_atom": 9.8, "centre_eV": -2.62, "lower_mark_eV": -4.2, "upper_mark_eV": -1.2}}, "states_at_the_fermi_level_per_eV_per_atom": 0.76, "mean_states_per_eV_per_atom_in_ranges_from_the_fermi_level": {"−1.5 to 0 eV": 1.66, "−0.3 to 0 eV": 0.74, "0 to 0.3 eV": 0.77, "0 to 1.5 eV": 0.5}, "shares_at_the_fermi_level_percent": {"Ni 3d": 54, "Pd 4d": 26, "Cu 3d": 6, "the rest": 15}, "states_at_the_fermi_level_per_eV_per_atom_of_its_element": {"Ni 3d": 1.22, "Pd 4d": 0.44, "Cu 3d": 0.19}}, "structure": {"cell": {"a": 13.524, "b": 2.688, "c": 7.131, "beta": 115.85}, "sites": [["Ni", "2a", 0, 0, 0], ["Ni", "4i", 0.145, 0, 0.6745], ["Pd", "4i", 0.1929, 0, 0.3166], ["Pd", "4i", 0.4803, 0, 0.6713], ["Cu", "4i", 0.331, 0, 0.01]], "relaxed_in": "r²SCAN", "starting_structure": "a calculated one from the Alexandria database"}, "ground_state": {"method": "r²SCAN", "program": "our DFT code", "energy_above_hull_meV_per_atom": 84, "magnetic_order": "ferromagnetic"}, "notes_on_the_results": {"notes": ["Within 1.5 eV of the Fermi level the density of states, per eV and atom and averaged over about 0.1 eV, is highest (2.55) at −1.40 eV. Within 1.5 eV of the Fermi level it is lowest (0.29) at the upper end of that range."]}, "run_times": {"this_property": ["Our DFT code, r²SCAN single point with density of states (9 atoms, 1,014 k-points, 6,250-point k-mesh for the density of states, spin-polarised): 3.6 min on 16 vCPUs (AMD EPYC)."]}}